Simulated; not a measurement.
{"formula": "NaI", "space_group": "Fm-3m", "property": "relaxed structure and ground state", "method": {"name": "optB88-vdW", "program": "VASP 6.6.1", "in_general": "The crystal is relaxed with density functional theory in VASP, a plane-wave PAW code, using optB88-vdW, a nonlocal van der Waals functional, with spin. DFT starts from a learned potential's guess (PET-MAD or PET-OMat) where that lies near the starting structure, and from the starting structure too where the guess goes far. A few collinear magnetic orders are tried wherever a moment survives, and the relaxation keeps the starting symmetry unless such an order lowers it. All this is at 0 K, for perfectly ordered crystals, without zero-point energy, spin–orbit coupling or a Hubbard U. VASP gives the energies, forces and stresses, and our own optimiser moves the atoms and the cell, with the stress corrected for the finite cutoff.", "caveats": ["Spin–orbit coupling, which is left out, may narrow this gap. In our tests on 207 iodides, pooled over methods from PBE and r²SCAN to hybrids and G₀W₀, it took 0.2 eV off the gap in the median, and up to 0.5."]}, "values": {"volume_Å3_per_atom": 33.43, "density_g_per_cm3": 3.72, "formation_energy_eV_per_atom": -1.36, "band_gap_eV": 3.68, "least_direct_gap_eV": 3.68, "magnetic_order": "none"}, "structure": {"cell": {"a": 6.443}, "sites": [["Na", "4a", 0, 0, 0], ["I", "4b", 0.5, 0.5, 0.5]], "relaxed_in": "optB88-vdW", "starting_structure": "a measured one from the Crystallography Open Database", "before_relaxation": {"space_group": "Fm-3m", "cell": {"a": 6.473}, "sites": [["Na", "4a", 0, 0, 0], ["I", "4b", 0.5, 0.5, 0.5]]}}, "measured": ["Measured at an unlisted temperature: a = 6.473 Å (Wyckoff, Crystal Structures, volume 1, 1963; COD 9008681). The relaxed volume is 1.4% smaller."], "notes_on_the_results": {"notes": ["Relaxed NaI: space group Fm-3m, 2 atoms in the primitive cell, 33.43 Å³ per atom, 3.72 g/cm³", "Neighbours: Na has 6 I at 3.22 Å [NaI₆ octahedron]. I has 6 Na at 3.22 Å.", "Formation energy: −1.360 eV per atom, from bcc Na (space group Im-3m) and solid I₂ (space group Cmce).", "Magnetism: no moments survive from a start with parallel spins.", "Band gap (optB88-vdW): 3.68 eV, direct, at Γ. Spin–orbit coupling, which is left out, may narrow this gap. In our tests on 207 iodides, pooled over methods from PBE and r²SCAN to hybrids and G₀W₀, it took 0.2 eV off the gap in the median, and up to 0.5."]}, "run_times": {"this_calculation": ["VASP, optB88-vdW single point, 2 runs (2 atoms): 7 s (4×4×4 k-mesh, spin-polarised, light settings) and 11 s (7×7×7 k-mesh) on 16 vCPUs (AMD EPYC).", "The learned potential PET-OMat, finite-difference Hessian to precondition DFT's relaxation (2 atoms): 10 s on 4 vCPUs (AMD EPYC).", "VASP, optB88-vdW relaxation (2 atoms, 4×4×4 k-mesh, 2 steps): 17 s on 16 vCPUs (AMD EPYC).", "VASP, optB88-vdW single point with band energies (2 atoms, 5×5×5 k-mesh, bands at 49 k-points): 15 s on 16 vCPUs (AMD EPYC).", "Together these used 14 vCPU-minutes."]}}